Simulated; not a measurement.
{"formula": "Sr2Pt4AgIn3", "space_group": "P-4m2", "property": "plasma frequency and Fermi velocity", "method": {"name": "r²SCAN", "program": "The DFT code and BoltzTraP2 26.3.1", "known_error": "In our tests on 28 metals, its plasma frequencies missed the measured ones by 13% in the median and were mostly too high, most of all in the magnets Fe and FeSn, at 1.7 and 2.6 times the measured."}, "notes": ["BoltzTraP2 interpolated the bands from 234 irreducible k-points. The sums over the Fermi surface are at 300 K, without spin–orbit coupling. The plasma frequency is Drude's, unscreened. All electrons are taken to have one mean free path λ, which isn't calculated. Correlations that make electrons heavier are left out."], "values": {"plasma_frequency_eV": 4.06, "rms_fermi_velocity_1e5_m_per_s": 6.08, "resistivity_times_mean_free_path_1e-16_ohm_m2": 19.2, "lowest_plasma_frequency_eV": 4.06, "highest_plasma_frequency_eV": 4.07, "resistivity_times_mean_free_path_along_best_axis_1e-16_ohm_m2": 18.7, "resistivity_times_mean_free_path_along_worst_axis_1e-16_ohm_m2": 20.2}, "structure": {"cell": {"a": 4.322, "c": 11.99}, "sites": [["Sr", "2g", 0, 0.5, 0.2608], ["Pt", "1a", 0, 0, 0], ["Pt", "1b", 0.5, 0.5, 0], ["Pt", "2g", 0, 0.5, 0.6457], ["Ag", "1c", 0.5, 0.5, 0.5], ["In", "1d", 0, 0, 0.5], ["In", "2g", 0, 0.5, 0.8676]], "relaxed_in": "r²SCAN", "starting_structure": "a calculated one from the Alexandria database"}, "ground_state": {"method": "r²SCAN", "program": "dft", "energy_above_hull_meV_per_atom": 57, "magnetic_order": "none"}, "notes_on_the_results": {"notes": ["The plasma frequency is 4.06 eV in the ab plane and 4.07 along c, with a root mean square of 4.06. On their own k-mesh, these sums have 0.38 states per eV and atom at the Fermi level.", "The resistivity times λ is 18.7 × 10⁻¹⁶ Ω m² in the ab plane and 20.2 along c, with a harmonic mean of 19.2."]}, "run_times": {"this_property": ["r²SCAN single point with band energies (10 atoms, 196 k-points, bands at 45 k-points): 29 s on 4 vCPUs (Intel Xeon).", "r²SCAN single point with band energies, 4 runs (10 atoms, 196 k-points): from 8 s (bands at 105 k-points) to 49 s (bands at 320 k-points) on 16 vCPUs, summing to 1.8 min.", "BoltzTraP2, band interpolation and Boltzmann transport, 3 runs (10 atoms, 9 bands): from 5 s (234 irreducible k-points) to 7 s (105 irreducible k-points) on 4 vCPUs (AMD EPYC), summing to 19 s.", "Together these used 33 vCPU-minutes."]}}